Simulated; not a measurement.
{"formula": "CrTe", "space_group": "P6_3/mmc", "property": "surface energy and work function", "of": {"face": "(1 0 -1 2)", "termination": "Te, with 2 Cr at 0.40 Å beneath it as cut"}, "method": {"name": "r²SCAN on a slab", "program": "dft", "known_error": "In our r²SCAN tests on four faces of Fe and Ni, work functions were 0.25 to 1.0 eV too low, and Fe's mean surface energy matched measurement; other magnets' are untested."}, "notes": ["The slab was started in the crystal's magnetic order, and no other was tried at the face.", "The surface stress is rough: in our test on one face of a metal, it went from 0.8 to 1.9 N/m with the mesh and the thickness.", "The moments are sizes, for each element's outermost atoms, however deep those lie. Each is within a sphere whose radius is about 0.4 of its atom's shortest bond, so a change in that bond at the face changes the value by that alone.", "The cut breaks 15.1 Cr–Te (2.88 Å) and 5.0 Cr–Cr (3.22 Å) bonds per nm², for the two new faces together.", "The slab is bare and stoichiometric. A learned potential (PET-OMat) chose its cut and starting positions, from which r²SCAN relaxed it. A reconstruction may have been missed, and no other thickness was tried.", "The values leave out spin–orbit coupling.", "The remaining notes are on the crystal's structure and ground state.", "r²SCAN can give a metal moments that are too large, or that the real one lacks, and can choose the wrong order.", "r²SCAN's large moments on Cr made several metals' volumes over 5% too large in our tests.", "r²SCAN puts the magnetic metals Cr, Fe and Co too low in energy beside many of their compounds, so this crystal's energy above the hull may be too high."], "structure": {"cell": {"a": 4.127, "c": 6.44}, "sites": [["Cr", "2a", 0, 0, 0], ["Te", "2c", "1/3", "2/3", 0.25]], "relaxed_in": "r²SCAN", "starting_structure": "a calculated one from the Materials Project", "slab": {"atoms": 24, "thickness_A": 14.4, "surface_cell": {"a": 4.13, "b": 9.62, "gamma": 90.0}}}, "values": {"surface_energy_J_per_m2": 0.45, "work_function_eV": 4.27, "tensile_surface_stress_averaged_over_directions_N_per_m": 1.5, "outer_atoms_move_out_from_slab_middle_A": {"Te": -0.06}, "moment_within_spheres_of_topmost_atoms_μB": {"Cr": 3.88}, "their_moment_within_spheres_in_the_crystal_μB": {"Cr": 3.86}}, "ground_state": {"method": "r²SCAN", "program": "dft", "energy_above_hull_meV_per_atom": 29, "magnetic_order": "ferromagnetic"}, "notes_on_the_results": {"notes": ["The remaining notes are on the crystal's structure and ground state.", "The crystal's relaxation began in space group Pnma with 8 atoms in the primitive cell, and ended within 0.03 Å of the higher symmetry of space group P6_3/mmc."]}, "run_times": {"this_property": ["The learned potential PET-OMat, first guess at the structure, which DFT may not use (8 atoms): 7 s on 4 vCPUs (Intel Xeon).", "The learned potential PET-OMat, screening and relaxations of candidate slabs, 3 runs (at most 96 atoms): from 28 s (1 face) to 3.2 min (13 faces) on 16 vCPUs (AMD EPYC), summing to 4.4 min.", "r²SCAN relaxation in a fixed cell, 3 runs (spin-polarised, cell with vacuum, 4 steps): from 20 s (16 atoms, 54 k-points) to 72 s (24 atoms, 36 k-points) on 16 vCPUs, summing to 2.1 min.", "r²SCAN single point, 6 runs (spin-polarised): from 34 s (8 atoms, 1,176 k-points) to 2.4 min (24 atoms, 84 k-points, cell with vacuum) on 16 vCPUs, summing to 7.3 min.", "Together these used 3.7 vCPU-hours.", "These runs were for 3 cuts of its faces together."]}}